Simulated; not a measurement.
{"material": "amorphous Ge₉Se₉₁", "family": "selector and phase-change alloys", "design": {"base": "Se", "second": "Ge", "second_percent": 9, "third": null, "third_percent": 0, "fourth": null, "fourth_percent": 0}, "nominal_atomic_percent": {"Ge": 9.0, "Se": 91.0}, "method": "One cell of this glass, which learned potentials quenched from the melt and DFT then relaxed. One cell's values scatter about the glass's. The melts were cooled under a load, which was chosen to bring six trial glasses near their measured densities. So fast a quench leaves more disorder than a real glass has, and the composition may really crystallise or unmix. VASP then calculated the cells in r²SCAN+rVV10 at one k-point, without spin. A cell counts as relaxed if no force is over 0.15 eV/Å. A learned potential proposes how the ions follow a strain or a field, and directions in which it slides are pinned. That can leave one cell's modulus a fifth too high. The moduli are Voigt's averages, an upper bound. Neighbours are counted within 0.4 Å of the sum of their covalent radii but not across four-membered rings, and their means are over the atoms. The mean bond length averages each kind of bond's median. The formation energy is from the elements' crystals and molecules, whose runs had their own cutoff and k-meshes, with no correction. The electrons' responses are plain r²SCAN's. The spectrum is of independent electrons on a finer mesh, with the empty bands raised by HSE06's shift. Tauc's line is fitted where α is 100,000 to 400,000 per cm. The index is at 1550 nm, from that spectrum alone. The index leaves out the defects' absorption, below the Tauc gap or under 0.25 eV in r²SCAN. A nearly gapless cell's index can be a fifth from the others'.", "check_against_measurements": {"summary": "Against measurements on chalcogenide films and glasses, this method's mean error, and its root-mean-square error in a change, were: density 3% low and 4% (32 cases, and 1 with no value); Young's modulus 14% low and 20% (32 cases); index 7% high and 11% (18 cases); dielectric constant κ 4% high and 24% (8 cases, and 2 with no value); Tauc gap 22% low and 29% (27 cases). Over amorphous materials of all sorts, they were 1% high and 2% for 50 bond lengths, and 1% high and 13% for 53 coordination numbers. Between like materials the Tauc gap did no better than predicting no change. There were too few cases to judge dielectric constant κ. No formation energy or thermal conductivity was compared.", "properties": {"density": {"bar": "met", "least_change_taken_as_resolved": "10%"}, "Young's modulus": {"bar": "missed, with an error in a change of 20%, against a bar of 13% and 44% for predicting no change", "least_change_taken_as_resolved": "22%"}, "refractive index": {"bar": "missed, with an error in a change of 11%, against a bar of 3.5% and 22% for predicting no change", "least_change_taken_as_resolved": "13%"}, "mean bond length": {"bar": "missed, with an error in a change of 2.7% among films, against a bar of 2% and 22% for predicting no change", "least_change_taken_as_resolved": "4%"}, "mean coordination number": {"bar": "missed, with an error in a change of 13% (15% among films), against a bar of 10% and 69% for predicting no change", "least_change_taken_as_resolved": "17%"}}, "failed": {"Tauc gap, between like materials": "an error in a change of 29%, against a bar of 9% and 24% for predicting no change"}}, "atoms_in_the_cell": {"Ge": 9, "Se": 91}, "density_g_per_cm3": 4.071, "youngs_modulus_gpa": 11.538, "mean_coordination": 2.18, "mean_bond_length_angstrom": 2.366, "formation_energy_ev_per_atom": 0.004, "bulk_modulus_gpa": 9.324, "shear_modulus_gpa": 4.459, "failures": [], "structure_from_the_learned_potential": {"cubic_cell_side_angstrom": 14.6, "positions_angstrom": {"Ge": [[10.082, 3.097, 9.105], [3.113, 6.93, 5.525], [11.219, 8.479, 3.261], [5.737, 1.968, 4.326], [14.416, 7.755, 4.603], [3.346, 3.502, 6.269], [5.488, 9.233, 4.338], [11.76, 2.225, 12.012], [8.025, 7.165, 4.32]], "Se": [[2.929, 0.222, 11.576], [9.744, 4.513, 7.246], [10.453, 11.71, 9.707], [7.935, 6.214, 10.799], [11.479, 4.178, 10.693], [11.703, 9.124, 14.322], [8.644, 3.851, 3.03], [4.253, 11.106, 3.6], [1.304, 11.934, 14.552], [9.287, 0.971, 5.446], [1.9, 2.903, 10.221], [7.904, 2.645, 9.972], [13.208, 9.92, 11.279], [10.499, 5.574, 14.166], [4.635, 0.822, 0.145], [5.221, 14.257, 4.479], [2.924, 5.885, 11.249], [2.504, 3.676, 13.919], [6.398, 7.773, 0.533], [5.003, 11.133, 14.471], [5.407, 6.299, 13.591], [6.795, 9.729, 13.911], [7.589, 9.264, 3.29], [9.564, 9.998, 8.384], [11.856, 4.001, 6.295], [12.839, 7.604, 6.402], [8.375, 12.059, 5.571], [8.408, 1.526, 13.486], [10.963, 0.314, 10.782], [7.043, 4.679, 9.215], [1.572, 5.123, 0.863], [12.178, 4.381, 2.17], [4.43, 7.244, 3.566], [13.456, 12.386, 7.805], [9.354, 13.738, 6.922], [7.729, 12.604, 12.064], [4.605, 1.92, 7.514], [5.61, 12.066, 1.923], [1.003, 3.304, 6.643], [10.018, 14.307, 2.042], [11.032, 0.924, 3.875], [6.783, 5.398, 3.348], [2.385, 8.945, 6.586], [6.616, 2.582, 6.483], [7.332, 5.194, 12.793], [0.736, 11.125, 8.429], [10.222, 11.791, 4.17], [1.223, 5.853, 4.567], [7.194, 2.109, 2.44], [13.833, 0.598, 5.678], [2.701, 12.505, 11.231], [0.205, 8.592, 12.345], [14.025, 1.906, 12.629], [12.924, 8.791, 9.232], [11.275, 1.105, 8.586], [10.223, 6.452, 4.04], [14.012, 12.377, 13.24], [8.135, 13.838, 14.02], [13.984, 12.902, 5.564], [12.747, 14.046, 14.241], [1.136, 9.732, 4.764], [10.709, 7.517, 12.921], [5.822, 8.967, 6.704], [2.295, 7.221, 14.43], [0.33, 10.187, 1.287], [4.094, 5.589, 7.178], [1.92, 13.578, 2.842], [2.356, 9.369, 11.74], [10.696, 8.133, 9.325], [0.871, 5.038, 10.446], [3.801, 3.309, 3.952], [2.898, 14.337, 4.832], [9.658, 11.266, 11.849], [7.742, 7.586, 6.674], [3.139, 7.875, 10.069], [10.559, 2.205, 14.089], [10.117, 9.481, 1.389], [11.435, 9.993, 5.074], [0.893, 1.079, 7.364], [1.458, 0.82, 1.428], [14.021, 3.359, 3.07], [5.098, 0.368, 12.473], [13.824, 1.342, 1.771], [4.673, 3.152, 0.174], [0.042, 1.519, 10.322], [13.37, 7.794, 2.492], [2.678, 12.345, 8.869], [13.251, 5.523, 7.376], [12.775, 4.995, 14.514], [11.523, 12.731, 1.307], [2.168, 8.749, 1.575]]}}, "structure_relaxed_by_dft": {"cubic_cell_side_angstrom": 14.733, "positions_angstrom": {"Ge": [[10.235, 3.165, 9.153], [3.148, 7.035, 5.41], [11.281, 8.493, 3.266], [5.734, 2.041, 4.228], [14.519, 7.845, 4.606], [3.409, 3.592, 6.244], [5.545, 9.319, 4.257], [11.827, 2.292, 12.106], [8.116, 7.25, 4.36]], "Se": [[2.876, 0.207, 11.847], [9.88, 4.608, 7.303], [10.707, 11.856, 9.916], [8.097, 6.223, 11.022], [11.66, 4.237, 10.758], [11.834, 9.277, 14.511], [8.692, 3.891, 3.164], [4.273, 11.184, 3.515], [1.25, 12.027, 14.608], [9.457, 1.066, 5.465], [1.912, 2.928, 10.44], [8.072, 2.701, 10.049], [13.257, 9.971, 11.411], [10.698, 5.679, 14.355], [4.56, 0.748, 0.333], [5.21, 14.455, 4.356], [2.997, 6.047, 11.244], [2.426, 3.645, 14.113], [6.511, 7.738, 0.572], [5.046, 11.059, 14.53], [5.527, 6.243, 13.782], [6.912, 9.708, 14.091], [7.681, 9.345, 3.278], [9.743, 10.22, 8.553], [11.978, 4.069, 6.327], [13.009, 7.686, 6.46], [8.496, 12.275, 5.41], [8.488, 1.557, 13.575], [10.858, 0.449, 10.892], [7.207, 4.759, 9.349], [1.532, 5.087, 0.964], [12.39, 4.411, 2.324], [4.469, 7.342, 3.443], [13.603, 12.395, 7.801], [9.393, 13.904, 6.869], [7.987, 12.659, 12.342], [4.732, 2.035, 7.457], [5.566, 12.149, 1.787], [1.108, 3.384, 6.825], [10.218, 14.537, 2.121], [11.269, 0.908, 3.997], [6.85, 5.489, 3.387], [2.49, 9.073, 6.473], [6.692, 2.709, 6.33], [7.478, 5.167, 12.987], [0.781, 11.203, 8.478], [10.473, 11.912, 4.216], [1.217, 5.957, 4.531], [7.225, 2.228, 2.369], [14.064, 0.624, 5.829], [2.411, 12.664, 11.445], [0.061, 8.599, 12.557], [14.066, 1.831, 12.749], [13.036, 8.837, 9.345], [11.39, 1.13, 8.695], [10.318, 6.472, 4.153], [14.019, 12.433, 13.372], [8.239, 14.03, 14.218], [14.271, 13.073, 5.632], [12.771, 14.087, 14.394], [1.092, 9.833, 4.734], [11.045, 7.544, 13.054], [5.803, 9.032, 6.634], [2.229, 7.128, 14.553], [0.342, 10.252, 1.213], [4.162, 5.71, 7.063], [1.907, 13.692, 2.783], [2.16, 9.438, 11.946], [10.793, 8.245, 9.356], [0.887, 5.082, 10.8], [3.763, 3.349, 3.898], [2.896, 14.48, 4.758], [9.988, 11.43, 12.115], [7.837, 7.783, 6.674], [2.833, 8.063, 10.114], [10.634, 2.286, 14.186], [10.148, 9.424, 1.371], [11.371, 9.95, 5.154], [1.039, 1.134, 7.469], [1.415, 0.805, 1.374], [14.205, 3.293, 3.165], [5.026, 0.158, 12.837], [13.928, 1.303, 1.833], [4.612, 3.098, 0.215], [0.049, 1.561, 10.453], [13.448, 7.891, 2.486], [2.623, 12.481, 9.077], [13.396, 5.581, 7.405], [12.955, 4.99, 0.036], [11.556, 12.816, 1.359], [2.16, 8.794, 1.49]]}}, "run_times": ["melt and quench on a learned NEP in LAMMPS, and an anneal on PET-MAD-S 1.6, 6 runs (100 atoms): 666 to 1,115 s each on 4 vCPUs (AMD EPYC, Intel Xeon).", "r²SCAN+rVV10 relaxation in VASP, 6 runs (100 atoms): 445 to 2,414 s each on 16 vCPUs (AMD EPYC, Intel Xeon).", "r²SCAN response to a field in VASP, 4 runs (100 atoms): 1,702 to 2,681 s each on 16 vCPUs (AMD EPYC).", "r²SCAN+rVV10 force constants in VASP, 4 runs (100 atoms): 640 to 762 s each on 16 vCPUs (AMD EPYC).", "r²SCAN+rVV10 elastic constants in VASP, 6 runs (100 atoms): 653 to 1,167 s each on 16 vCPUs (AMD EPYC, Intel Xeon).", "HSE06 levels in VASP, 4 runs (100 atoms): 159 to 277 s each on 16 vCPUs (AMD EPYC).", "r²SCAN optical spectrum in VASP, 4 runs (100 atoms): 412 to 690 s each on 16 vCPUs (AMD EPYC, Intel Xeon)."]}